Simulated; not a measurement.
{"formula": "MnH2I5", "space_group": "P1", "property": "effective masses", "method": {"name": "r²SCAN+U+rVV10 without spin–orbit coupling or phonons, as the bare bands' conductivity masses, averaged over each edge's carriers at 300 K", "program": "The DFT code and BoltzTraP2 26.3.1", "known_error": "We have no test on magnets, whose masses depend strongly on the functional and the U."}, "notes": ["A carrier's mass is the harmonic mean over directions.", "The distance to the next band is the least at one k-point, among the states within 0.1 eV of the edge.", "The moments are held in their order, which a real crystal may have lost at 300 K. Another order, even of nearly the same energy, can halve or double a heavy mass.", "Values are capped at 50 mₑ. A heavier mass is only rough, and the interpolation's noise can make it far too light.", "These masses can depend strongly on the U, and with the same U two codes differed by a quarter in one of our tests. Real carriers in such a crystal may hop as small polarons, which are left out.", "The remaining notes are on the crystal's structure and ground state.", "The ground state's two gaps alone don't show whether spin–orbit coupling has inverted the bands.", "In our tests on five chlorides and bromides, the gap in r²SCAN with a U was up to 1.5 eV too narrow.", "With spin–orbit coupling a gap in r²SCAN+U+rVV10 is usually too narrow, unless the bands are inverted, so it needn't be nearer the real one than the gap without.", "r²SCAN+U+rVV10 can choose the wrong magnetic order, or give one to a crystal that really has none."], "caution": "Some of these results are doubtful; see the notes after them.", "structure": {"cell": {"a": 6.268, "b": 6.754, "c": 7.111, "alpha": 78.05, "beta": 67.07, "gamma": 63.3}, "sites": [["Mn", "1a", 0, 0, 0], ["H", "1a", 0.0602, 0.0306, 0.4987], ["H", "1a", 0.5195, 0.4981, 0.9728], ["I", "1a", 0.1362, 0.1994, 0.6041], ["I", "1a", 0.3537, 0.5766, 0.8067], ["I", "1a", 0.5755, 0.9547, 0.0019], ["I", "1a", 0.7437, 0.4187, 0.1744], ["I", "1a", 0.959, 0.8343, 0.392]], "relaxed_in": "r²SCAN+U+rVV10 (U = 1.7 eV on Mn)", "starting_structure": "a calculated one from the Alexandria database"}, "values": {"electron_mass_mₑ": 1.6, "electron_masses_by_direction_mₑ": {"at 19° from b": 0.58, "at 7° from c": 5.0, "normal to the bc plane": "over 50"}, "electron_density_of_states_mass_mₑ": 3.4, "effective_density_of_conduction_states_at_300_K_per_cm3": 1.6e+20, "distance_to_the_next_conduction_band_of_its_spin_eV": 2.68, "hole_mass_mₑ": 2.6, "hole_masses_by_direction_mₑ": {"at 5° from b": 0.93, "at 19° from [1−11]": 13, "at 21° from [10−1]": "over 50"}, "hole_density_of_states_mass_mₑ": 5.2, "effective_density_of_valence_states_at_300_K_per_cm3": 3e+20, "distance_to_the_next_valence_band_of_its_spin_eV": 0.08}, "ground_state": {"method": "r²SCAN+U+rVV10", "program": "dft", "energy_above_hull_meV_per_atom": 111, "magnetic_order": "antiferromagnetic"}, "notes_on_the_results": {"notes": ["Spin–orbit coupling, which is left out, takes much of r²SCAN+U+rVV10's gap, so the real masses may be far from these, and even several times lighter.", "Electrons: 0.58 mₑ at 19° from b, 5.00 at 7° from c and 200 normal to the bc plane, with a harmonic mean of 1.55. Their density-of-states mass, with all bands and valleys, is 3.42 mₑ. At the edge's own wavevector, the next band of its spin lies 2.92 eV higher. Among the states within 0.1 eV of the edge, that vertical distance falls to about 2.68 eV.", "Holes: 0.93 mₑ at 5° from b, 13.2 at 19° from [1−11] and 67 at 21° from [10−1], with a harmonic mean of 2.57. Their density-of-states mass, with all bands and valleys, is 5.18 mₑ. At the edge's own wavevector, the next band of its spin lies 0.31 eV lower. Among the states within 0.1 eV of the edge, that vertical distance falls to about 0.08 eV.", "The gap of these bands, 0.28 eV, is well under HSE06's, 0.71, so their edges may be other states than the real ones, or have other shapes.", "The real crystal may be a metal, without these band edges.", "The magnetic cell is twice as large as the crystal's primitive cell. That folds the bands, so the next band can be the same one, brought from another wavevector.", "The remaining notes are on the crystal's structure and ground state.", "The crystal's relaxation began in space group I4 with 8 atoms in the primitive cell, and didn't keep that symmetry."]}, "run_times": {"this_property": ["r²SCAN+U+rVV10 single point with band energies, 6 runs (16 atoms, 90 k-points, spin-polarised): from 37 s (bands at 1 k-point) to 7.6 min (bands at 306 k-points) on 16 vCPUs (Intel Xeon), summing to 21 min.", "BoltzTraP2, band interpolation and Boltzmann transport (16 atoms, 10 bands, 599 irreducible k-points): 6 s on 4 vCPUs (AMD EPYC).", "Together these used 5.5 vCPU-hours."]}}